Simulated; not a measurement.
{"formula": "Rh3GeB", "space_group": "P4/mbm", "property": "electric field gradients and quadrupole couplings", "method": {"name": "r²SCAN", "program": "dft", "known_error": "In our tests on 74 crystals, 83 quadrupole couplings of various elements lay typically 10% from the measured ones, and within 25% four times in five, though small ones can be far off."}, "notes": ["The gradients are for atoms at rest. Vzz is the tensor's principal value of largest size. A coupling is the size of eQVzz/h, for the isotope's tabulated quadrupole moment Q (Stone, IAEA, INDC(NDS)-0833, 2021). A site's number counts its element's sites in the structure's order."], "caution": "Some of these results are doubtful; see the notes after them.", "values": {"sites": {"Rh1": {"Vzz_1e21_V_per_m2": -5.62, "asymmetry": 0.0}, "Rh2": {"Vzz_1e21_V_per_m2": 5.79, "asymmetry": 0.02}, "Ge": {"Vzz_1e21_V_per_m2": 16.0, "asymmetry": 0.25, "isotope": "73Ge", "quadrupole_coupling_size_MHz": 75.9, "highest_NQR_line_MHz": 12.6}, "B": {"Vzz_1e21_V_per_m2": 0.13, "asymmetry": 0.0, "Vzz_axis": "along c (towards a neighbouring Rh)", "isotope": "11B", "quadrupole_coupling_size_MHz": 0.132, "highest_NQR_line_MHz": 0.066}}}, "structure": {"cell": {"a": 5.616, "c": 4.133}, "sites": [["Rh", "2a", 0, 0, 0], ["Rh", "4h", 0.174, 0.674, 0.5], ["Ge", "2d", 0, 0.5, 0], ["B", "2b", 0, 0, 0.5]], "relaxed_in": "r²SCAN", "starting_structure": "a calculated one from the Open Quantum Materials Database"}, "ground_state": {"method": "r²SCAN", "program": "dft", "energy_above_hull_meV_per_atom": 55, "magnetic_order": "none"}, "notes_on_the_results": {"notes": ["By Löwdin's projections, B's p orbital along the axis of Vzz holds 0.82 electrons, and the two across it 0.83 each on average. These counts move charge from anions to cations, so they compare only between sites with like neighbours, and to about 0.03 electron. In our tests an imbalance of under 0.2 electron followed the gradient poorly.", "At Rh1, Rh2 and Ge, a coarser mesh of k-points may change the gradient by up to a quarter, or by 0.04 × 10²¹ V/m² where it is small."]}, "run_times": {"this_property": ["r²SCAN single point with electric field gradients (10 atoms, 3,146 k-points): 16 s on 16 vCPUs (AMD EPYC).", "r²SCAN single point with electric field gradients (10 atoms, 1,408 k-points): 33 s on 4 vCPUs (AMD EPYC).", "r²SCAN single point (10 atoms, 686 k-points): 30 s on 4 vCPUs (AMD EPYC).", "Together these used 8.5 vCPU-minutes."]}}